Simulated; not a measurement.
{"formula": "NiRuCuGe", "space_group": "F-43m", "property": "Bader charges", "method": {"name": "r²SCAN, with Bader's analysis of the density", "program": "our DFT code", "known_error": "In our tests on over 100 crystals, our DFT code's and VASP's mean charges of an element differed by 0.01 e in the median, and by about 0.3 e at most, in perchlorates, where our DFT code's match a calculation with all the electrons."}, "notes": ["A Bader charge is not an oxidation state: in a salt it's usually smaller, and in an alloy it also counts how the atoms share the space.", "Our own script averages the atoms' charges, and gives any maximum of the density on a bond between two like atoms of a non-metal or metalloid to those atoms.", "Electrons between the atoms, as in an electride, count as an atom's unless the density has a maximum there."], "values": {"mean_charges_e": {"Ni": -0.02, "Ru": -0.39, "Cu": 0.15, "Ge": 0.25}, "mean_basin_volumes_Å3": {"Ni": 11.0, "Ru": 15.2, "Cu": 10.3, "Ge": 12.5}}, "structure": {"cell": {"a": 5.811}, "sites": [["Ni", "4a", 0, 0, 0], ["Ru", "4b", 0.5, 0.5, 0.5], ["Cu", "4c", 0.25, 0.25, 0.25], ["Ge", "4d", 0.75, 0.75, 0.75]], "relaxed_in": "r²SCAN", "starting_structure": "a calculated one from the Alexandria database"}, "ground_state": {"method": "r²SCAN", "program": "our DFT code", "energy_above_hull_meV_per_atom": 76, "magnetic_order": "none"}, "run_times": {"this_property": ["Our DFT code, r²SCAN single point with Bader charges (4 atoms, 16×16×16 k-mesh): 20 s on 4 vCPUs (Intel Xeon)."]}}